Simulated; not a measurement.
{"formula": "Rb2LiHg3F12", "space_group": "R-3", "property": "band gap", "method": {"name": "HSE06, without phonons or spin–orbit coupling, but for the values that name the coupling", "program": "dft", "known_error": "We have no test on such magnets, and in our tests on 44 magnetic insulators of 3d metals HSE06 missed the measured gap by 0.7 eV on average."}, "notes": ["The least direct gap is taken within one spin.", "That is with the moments along c, and is only an estimate, since a magnet's band edges may be other states in the two methods.", "Coordinates of k are in the reciprocal axes of the conventional cell.", "The remaining notes are on the crystal's structure and ground state.", "r²SCAN can choose the wrong magnetic order, or give one to a crystal that really has none."], "caution": "The crystal's structure or ground state is in some doubt; see the notes after the results.", "values": {"band_gap_eV": 2.21, "gap_type": "between opposite spins", "valence_top_at": "zone-boundary point k = (0, 0, 1.5)", "conduction_bottom_at": "zone-boundary point k = (0, 0.5, 1)", "least_direct_gap_eV": 3.23, "least_direct_gap_at": "Γ", "band_gap_with_spin_orbit_eV": 2.17, "sizes_of_the_largest_moments_within_atomic_spheres_μB": {"Hg": 0.35, "F": 0.18}}, "structure": {"cell": {"a": 7.67, "c": 16.686}, "sites": [["Rb", "6c", 0, 0, 0.3726], ["Li", "3a", 0, 0, 0], ["Hg", "9d", 0.5, 0, 0.5], ["F", "18f", 0.0369, 0.2242, 0.0749], ["F", "18f", 0.075, 0.4903, 0.9045]], "relaxed_in": "r²SCAN", "starting_structure": "a calculated one from the Alexandria database"}, "ground_state": {"method": "r²SCAN", "program": "dft", "energy_above_hull_meV_per_atom": 0, "band_gap_eV": 0.92, "band_gap_with_spin_orbit_eV": 0.88, "magnetic_order": "ferromagnetic", "kind_of_order_is_decided_in_this_method": false}, "notes_on_the_results": {"notes": ["The valence top is in the majority spin, and the conduction bottom in the other.", "The gap with spin–orbit coupling is HSE06's, less the 0.04 eV that the coupling takes from the gap in r²SCAN on this structure.", "The remaining notes are on the crystal's structure and ground state.", "The crystal's relaxation began in space group R-3m with 18 atoms in the primitive cell, and didn't keep that symmetry.", "The magnetic order is undecided, since the lowest states are too close to rank with confidence."]}, "run_times": {"this_property": ["HSE06 single point with band energies (18 atoms, 3×3×3 k-mesh, bands at 9 k-points, spin-polarised): 67 s on 16 vCPUs (Intel Xeon)."]}}